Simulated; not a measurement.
{"subject": "InAs with Sn on 3.12% of the As sites (5.6×10²⁰ cm⁻³)", "series": ["Dopants on 3.12% of the As sites of InAs (5.6×10²⁰ cm⁻³)", "Sn on As in InAs"], "host": {"name": "InAs", "space_group": "F-43m", "conventional_vectors_ang": {"a": [6.082, 0.0, 0.0], "b": [0.0, 6.082, 0.0], "c": [0.0, 0.0, 6.082]}, "about": "Its lattice was relaxed beforehand in our DFT code, with r²SCAN+rVV10.", "conduction_edge_at": "Γ", "valence_edge_at": "Γ"}, "cell": {"about": "One neutral dopant in a periodic cell with the undoped lattice, so the dopants form an ordered array, all of them substitutional, with no pairs, clusters or compensating defects. It doesn't show whether so much can be dissolved, or how much of it would be active in a real sample. In particular, one neutral dopant can't form a negative DX centre by taking another's electron.", "formula": "In32As31Sn", "nearest_dopants_apart_ang": 12.2, "vectors_ang": [[12.165, 0.0, 0.0], [0.0, 12.165, 0.0], [0.0, 0.0, 12.165]]}, "structure": {"method": "r²SCAN in VASP 6.6.1 (our patched build), on a k-mesh of 3×3×3, through Γ, with our own optimiser. PBEsol first relaxed 6 starts with no symmetry in a cell of 64 atoms: the dopant on its site, with its neighbours moved out or in, with a bond broken in either of two ways, and shaken. r²SCAN then relaxed the lowest few there, each with the symmetry that it nearly had, and the best once more with no symmetry and a bond stretched. A form with less symmetry is taken only if it's lower by about 0.03 eV. In r²SCAN, a dopant whose valence differs from the replaced atom's began with a moment, and unless one is given lost it, or was lower without it. A hybrid's own relaxation, which wasn't run, might trap a carrier that this leaves free.", "site": "As site, beside 4 In", "point_group": "-43m", "keeps_the_site's_symmetry": true, "dopant's_move_ang": 0.0, "bonds_ang": ["In 2.728", "In 2.728", "In 2.728", "In 2.728"], "the_replaced_atom's_bonds_ang": ["In 2.634", "In 2.634", "In 2.634", "In 2.634"], "atoms_near_the_dopant_ang": ["Sn 0.000 0.000 0.000", "In -1.575 -1.575 -1.575", "In -1.575 1.575 1.575", "In 1.575 -1.575 1.575", "In 1.575 1.575 -1.575"]}, "lattice_strain": {"method": "r²SCAN in VASP 6.6.1 (our patched build): the doped cell's stress, less the undoped cell's and corrected for the plane waves' cutoff and the forces left on its atoms, over the host's stiffness. This is the strain that would free the cell, to first order, averaged over the dopant's orientations. It includes the free carriers' own effect. The bands below are at the undoped lattice, and the gap's further change is the undoped host's under this strain, in r²SCAN.", "known_error": "Against measured lattices, for 17 dopants in Si, Ge, diamond, GaAs, GaSb and two oxides, the median error in the strain over the dopants' density was 0.25 Å³, or 9%, with every sign right, which passed our check. In those oxides, Nb's in SrTiO₃ was 1% too large, and Sn's in In₂O₃ 37% too small. It has no layered host.", "mean_linear_strain_percent": 0.243, "linear_strain_over_the_dopants'_density_ang3": 4.37, "gap's_further_change_eV": -0.04}, "bands": {"method": "Each method is a self-consistent run in VASP 6.6.1 (our patched build) on the structure above, with a Gaussian smearing of 0.08 eV and no spin–orbit coupling. Our own script unfolds its orbitals by projecting them on the host's Bloch states. A doped cell's band edge is where most of the weight of the host's edge state has gone, so the dopant's own states may lie in the gap beyond it. Where the dopant splits degenerate states, an edge or valley is the mean of those that fold onto one k-point of the cell. Changes are from the same cell with no dopant, and an edge's own shift is against the mean potential at the cores of the host's atoms beyond the dopant's neighbours. A share on an atom is that of the weight within all the atoms' spheres. Carriers count as free where over half of their orbital (or 35%, if that gives a whole number of them) lies on the host's few states nearest the edge, or nearly all on its nearest dozen, and the edge itself holds some. Two filled orbitals that share one such state evenly count as one. The plane waves reach 330 eV, with the PAW files As_GW, In_d_GW and Sn_d. The undoped host's Fermi surface for that many carriers comes from fine k-meshes of its primitive cell, in the same method, at 0 K, and gives the rigid bands' values. The unfolded band's shift and slope at 4 pairs of k-points then give the values with the dopant, and those with the same carriers in a uniform background in its place. Those points lie away from the array's Bragg planes, on HSE06's surface for the nearest of 0.5, 1, 2 or 3 carriers in the cell. An ordered array also slows an orbital just by mixing in the host's states that it folds nearby, as a random alloy wouldn't. So the slope is divided by that which the same mixture of up to 14 of the nearest would have in the rigid bands. The Fermi level and the edges keep the array's repulsion between those states, except among nearly level ones, whose mean is taken. The optical mass is ne²/ε₀ωp², with ωp unscreened, so a measured plasma edge lies lower by about √ε∞. It has no enhancement by phonons. None of these functionals has the carriers' dynamical screening, which narrows a real doped crystal's gap, and only the hybrid has part of their exchange. The absorption edge is the lowest vertical transition that the carriers don't block, whether or not it's allowed, with no excitons or band tails. The band that holds no carriers is taken to shift as its edge does. The array folds host states near the valence edge onto each other, and the dopant's self-consistent potential mixes them. The scattering potential is the root-mean-square matrix element between those that first become nearly level, about 0.24 eV from the edge and 0.52 Å⁻¹ apart, times the cell's volume. Where a second band is nearly level at the same wavevector, the mean includes the element with it too, which may be zero by symmetry. In the Born approximation the rate of scattering between them goes as its square. It isn't a mobility, and says nothing of scattering between other states. It's left out where the dopant mixes them strongly with further levels. Levels are from the doped cell's valence edge, and their ranges are over the k-points that were run. The dopant's own are the states with over a quarter of their weight on it, within the energies that were looked at.", "known_error": "The masses missed our check against measured plasma energies: for 10 pairs of host and dopant, HSE06's median error was 32%, and the meta-GGAs' 19 to 34%. In HSE06, Mo in In₂O₃ got no mass, and counts as a miss. P in Ge was within 1%, Sn in In₂O₃ about 10% too light, C in GaAs 45% too heavy, and Nb in SrTiO₃ 65% too light. Two labs' masses for Al in ZnO themselves differ by a factor of 1.8. The rise of the absorption edge, or of the Fermi level over the valence edge, missed our check: for 10 donors in oxides and GaN, HSE06's was always above the measured one, by a median of 0.24 eV, or 82%, and the meta-GGAs' by 0.23 to 0.29 eV. It had the right order in 39 of the 41 pairs of one lab's samples that differ by over 0.05 eV. The gap's narrowing by carriers missed our check: for Si in β-Ga₂O₃ and Zn in GaAs, HSE06 gave only about 12% of that inferred from measurements, and the meta-GGAs about 5%. In our tests on F in ZnO and Al in Si, a cutoff of 620 eV with finer grids moved the meta-GGAs' change of gap, Fermi level and mass by at most 1%. For Al in 54 atoms of Si, a finer k-mesh moved HSE06's by 3%, 1% and under 1%. The array's shape matters. For 147 dopants in two shapes of cell, scaled to one concentration, r²SCAN's change of gap differed by a median of 0.012 eV (28% of it), and for one in ten by over 0.04 eV, or more than its own size. Between two shapes of cell, for 120 donors and acceptors in r²SCAN, the dopant's effect on the Fermi level differed by a median of 0.006 eV (2% of its depth), and for one in ten by over 0.04 eV (9%). Its effect on the mass differed by under 4% of the mass for nine in ten. ", "HSE06, a screened hybrid": {"k_mesh": "2×2×2, shifted off Γ", "spin": "It was run without spin.", "outcome": "Each dopant gives 1 free hole to the host's valence band, or 5.6×10²⁰ cm⁻³.", "undoped_gap_eV": 0.381, "gap_change_eV": -0.12, "conduction_edge": {"shift_eV": 0.097, "weight_kept_percent": 97, "on_the_dopant_percent": 1.2}, "valence_edge": {"shift_eV": 0.217, "weight_kept_percent": 80, "on_the_dopant_percent": 12.0, "split_between": [{"shift_eV": -0.478, "weight_percent": 18}, {"shift_eV": 0.217, "weight_percent": 80}]}, "free_holes": {"with_the_dopant": {"fermi_level_below_the_valence_edge_eV": 0.155, "fermi_level_below_the_conduction_edge_eV": 0.416, "absorption_edge's_rise_eV": 0.209, "optical_mass_in_electron_masses": 0.436, "unscreened_plasma_energy_eV": 1.32}, "undoped_in_a_uniform_background": {"gap_change_eV": -0.008, "fermi_level_below_the_valence_edge_eV": 0.193, "absorption_edge's_rise_eV": 0.359, "optical_mass_in_electron_masses": 0.44, "unscreened_plasma_energy_eV": 1.32}, "undoped_with_rigid_bands": {"fermi_level_below_the_valence_edge_eV": 0.19, "absorption_edge's_rise_eV": 0.364, "optical_mass_in_electron_masses": 0.442, "unscreened_plasma_energy_eV": 1.32, "states_at_the_fermi_level_per_eV_cm3": 4.5e+21}}, "band_at_the_fermi_surface": {"slope_over_the_undoped_band's": 1.01, "at_each_pair_of_k_points": [1.02, 1.04, 1.0, 1.0], "with_only_the_seven_nearest_put_down_to_the_array": 0.88, "with_the_array's_own_slowing": 0.73, "weight_kept_percent": 64, "on_the_dopant_percent": 15.0, "mostly_in_its_shell": "p", "on_the_replaced_atom_when_undoped_percent": 2.3}, "scattering_potential_for_holes_eV_ang3": 170.0, "dopant's_own_levels": [{"shell": "p", "lies": "in the valence band", "mean_eV": -0.72, "range_eV": [-0.72, -0.72], "filled_percent": 100, "on_the_dopant_percent": 25}], "energies_looked_at_eV": [-1.3, 3.8], "notes": ["The mass with the dopant is rough, and may change much with the cell, since the band keeps only 64% of its weight at the sampled k-points."]}, "r²SCAN, a meta-GGA": {"k_mesh": "6×6×6, shifted off Γ", "spin": "It was started with a moment, and lost it.", "outcome": "Each dopant gives 1 free hole to the host's valence band, or 5.6×10²⁰ cm⁻³.", "gap_change_eV": -0.095, "conduction_edge": {"shift_eV": 0.096, "weight_kept_percent": 97, "on_the_dopant_percent": 1.1}, "valence_edge": {"shift_eV": 0.191, "weight_kept_percent": 81, "on_the_dopant_percent": 12.0, "split_between": [{"shift_eV": -0.457, "weight_percent": 18}, {"shift_eV": 0.192, "weight_percent": 80}]}, "free_holes": {"with_the_dopant": {"fermi_level_below_the_valence_edge_eV": 0.147, "fermi_level_below_the_conduction_edge_eV": 0.181, "absorption_edge's_rise_eV": 0.224, "optical_mass_in_electron_masses": 0.459, "unscreened_plasma_energy_eV": 1.29}, "undoped_in_a_uniform_background": {"gap_change_eV": 0.01, "fermi_level_below_the_valence_edge_eV": 0.181, "absorption_edge's_rise_eV": 0.364, "optical_mass_in_electron_masses": 0.466, "unscreened_plasma_energy_eV": 1.28}, "undoped_with_rigid_bands": {"fermi_level_below_the_valence_edge_eV": 0.182, "absorption_edge's_rise_eV": 0.354, "optical_mass_in_electron_masses": 0.463, "unscreened_plasma_energy_eV": 1.29, "states_at_the_fermi_level_per_eV_cm3": 4.7e+21}, "rigid_bands'_change_with_spin_orbit_coupling": {"fermi_level's_depth_eV": 0.095, "optical_mass_percent": 25}}, "band_at_the_fermi_surface": {"slope_over_the_undoped_band's": 1.01, "at_each_pair_of_k_points": [1.01, 1.04, 1.0, 1.0], "with_only_the_seven_nearest_put_down_to_the_array": 0.88, "with_the_array's_own_slowing": 0.74, "weight_kept_percent": 64, "on_the_dopant_percent": 15.0, "mostly_in_its_shell": "p", "on_the_replaced_atom_when_undoped_percent": 2.3}, "scattering_potential_for_holes_eV_ang3": 160.0, "notes": ["The mass with the dopant is rough, and may change much with the cell, since the band keeps only 64% of its weight at the sampled k-points."]}, "TASK, a meta-GGA made for band gaps": {"k_mesh": "6×6×6, shifted off Γ", "spin": "It was started with a moment, and lost it.", "outcome": "Each dopant gives 1 free hole to the host's valence band, or 5.6×10²⁰ cm⁻³.", "gap_change_eV": -0.124, "conduction_edge": {"shift_eV": 0.094, "weight_kept_percent": 97, "on_the_dopant_percent": 1.1}, "valence_edge": {"shift_eV": 0.218, "weight_kept_percent": 79, "on_the_dopant_percent": 13.0, "split_between": [{"shift_eV": -0.465, "weight_percent": 20}, {"shift_eV": 0.22, "weight_percent": 79}]}, "free_holes": {"with_the_dopant": {"fermi_level_below_the_valence_edge_eV": 0.146, "absorption_edge's_rise_eV": 0.182, "optical_mass_in_electron_masses": 0.45, "unscreened_plasma_energy_eV": 1.3}, "undoped_in_a_uniform_background": {"gap_change_eV": 0.012, "fermi_level_below_the_valence_edge_eV": 0.187, "absorption_edge's_rise_eV": 0.362, "optical_mass_in_electron_masses": 0.454, "unscreened_plasma_energy_eV": 1.3}, "undoped_with_rigid_bands": {"fermi_level_below_the_valence_edge_eV": 0.188, "absorption_edge's_rise_eV": 0.351, "optical_mass_in_electron_masses": 0.451, "unscreened_plasma_energy_eV": 1.3, "states_at_the_fermi_level_per_eV_cm3": 4.5e+21}}, "band_at_the_fermi_surface": {"slope_over_the_undoped_band's": 1.0, "at_each_pair_of_k_points": [1.01, 1.03, 0.99, 0.99], "with_only_the_seven_nearest_put_down_to_the_array": 0.86, "with_the_array's_own_slowing": 0.71, "weight_kept_percent": 62, "on_the_dopant_percent": 16.0, "mostly_in_its_shell": "p", "on_the_replaced_atom_when_undoped_percent": 2.3}, "scattering_potential_for_holes_eV_ang3": 180.0, "notes": ["The mass with the dopant is rough, and may change much with the cell, since the band keeps only 61% of its weight at the sampled k-points."]}, "LAK, a meta-GGA made for gaps and bonding": {"k_mesh": "6×6×6, shifted off Γ", "spin": "It was started with a moment, and lost it.", "outcome": "Each dopant gives 1 free hole to the host's valence band, or 5.6×10²⁰ cm⁻³.", "gap_change_eV": -0.129, "conduction_edge": {"shift_eV": 0.091, "weight_kept_percent": 96, "on_the_dopant_percent": 1.1}, "valence_edge": {"shift_eV": 0.22, "weight_kept_percent": 76, "on_the_dopant_percent": 14.0, "split_between": [{"shift_eV": -0.412, "weight_percent": 23}, {"shift_eV": 0.224, "weight_percent": 76}]}, "free_holes": {"with_the_dopant": {"fermi_level_below_the_valence_edge_eV": 0.135, "fermi_level_below_the_conduction_edge_eV": 0.594, "absorption_edge's_rise_eV": 0.155, "optical_mass_in_electron_masses": 0.48, "unscreened_plasma_energy_eV": 1.26}, "undoped_in_a_uniform_background": {"gap_change_eV": 0.005, "fermi_level_below_the_valence_edge_eV": 0.175, "absorption_edge's_rise_eV": 0.335, "optical_mass_in_electron_masses": 0.483, "unscreened_plasma_energy_eV": 1.26}, "undoped_with_rigid_bands": {"fermi_level_below_the_valence_edge_eV": 0.176, "absorption_edge's_rise_eV": 0.331, "optical_mass_in_electron_masses": 0.481, "unscreened_plasma_energy_eV": 1.26, "states_at_the_fermi_level_per_eV_cm3": 4.9e+21}}, "band_at_the_fermi_surface": {"slope_over_the_undoped_band's": 1.0, "at_each_pair_of_k_points": [1.01, 1.03, 0.99, 0.99], "with_only_the_seven_nearest_put_down_to_the_array": 0.85, "with_the_array's_own_slowing": 0.69, "weight_kept_percent": 59, "on_the_dopant_percent": 18.0, "mostly_in_its_shell": "p", "on_the_replaced_atom_when_undoped_percent": 2.3}, "scattering_potential_for_holes_eV_ang3": 180.0, "notes": ["The mass with the dopant is rough, and may change much with the cell, since the band keeps only 58% of its weight at the sampled k-points."]}}, "run_times": ["PBEsol relaxation of a doped cell in VASP, 6 runs (64 atoms): 276 to 466 s each on 8 vCPUs (AMD EPYC, Intel Xeon).", "r²SCAN relaxation of a doped cell in VASP, 3 runs (64 atoms): 428 to 4,691 s each on 32 vCPUs (AMD EPYC, Intel Xeon).", "r²SCAN bands of the doped cell in VASP, 2 runs (64 atoms): 1,160 to 2,044 s each on 32 vCPUs (AMD EPYC).", "r²SCAN stress of the doped cell in VASP (64 atoms): 2,428 s on 32 vCPUs (Intel Xeon).", "r²SCAN stress of the undoped cell in VASP (64 atoms): 1,193 s on 32 vCPUs (AMD EPYC).", "r²SCAN bands of the undoped cell in VASP (64 atoms): 1,081 s on 32 vCPUs (AMD EPYC).", "r²SCAN bands of the undoped cell with carriers in a uniform background in VASP (64 atoms): 1,328 s on 32 vCPUs (AMD EPYC).", "TASK bands of the doped cell in VASP (64 atoms): 1,998 s on 32 vCPUs (AMD EPYC).", "TASK bands of the undoped cell in VASP (64 atoms): 1,298 s on 32 vCPUs (AMD EPYC).", "TASK bands of the undoped cell with carriers in a uniform background in VASP (64 atoms): 1,175 s on 32 vCPUs (AMD EPYC).", "LAK bands of the doped cell in VASP (64 atoms): 1,923 s on 32 vCPUs (AMD EPYC).", "LAK bands of the undoped cell in VASP (64 atoms): 1,475 s on 32 vCPUs (AMD EPYC).", "LAK bands of the undoped cell with carriers in a uniform background in VASP (64 atoms): 1,280 s on 32 vCPUs (AMD EPYC).", "HSE06 bands of the doped cell in VASP (64 atoms): 8,238 s on 32 vCPUs (AMD EPYC).", "HSE06 bands of the undoped cell in VASP (64 atoms): 7,566 s on 32 vCPUs (AMD EPYC).", "HSE06 bands of the undoped cell with carriers in a uniform background in VASP (64 atoms): 8,562 s on 32 vCPUs (AMD EPYC)."]}